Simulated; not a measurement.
{"formula": "La2Pt3GaGe4", "space_group": "P-4m2", "property": "optical response and colour of a metal", "method": {"name": "r²SCAN", "program": "dft", "known_error": "In our tests on 21 metals, its reflectance near 633 nm missed the measured one by 4 percentage points in the median, but by 19 to 28 in copper, TiN and AuAl₂, and in an earlier test by 38 in VN."}, "notes": ["The spectrum is that of independent particles, without local fields or spin–orbit coupling. The free electrons' damping isn't calculated, but taken as 0.1 eV. The transitions between bands are smeared by 0.1 eV, and their lifetimes, which would smooth peaks and dips, are left out.", "A reflectance is a flat surface's at normal incidence, and the colour is that of its mirror reflection in daylight. They and ε are means over polarisations. The film is free-standing and has that mean ε, and the sunlight is AM1.5G. The sphere is far smaller than the wavelength, and a value for a range is a mean over photon energy.", "r²SCAN misplaces the f levels of La, so the transitions from or to them are unreliable.", "The lowest plasmon is taken as the first energy at which ε₁ rises through zero with an ε₂ under 2, or under 5 if that zero is sharp. The strongest peak of energy loss can lie far higher. Over 8 eV ε₁ often grazes zero, so the plasmon can be many eV wide, and another zero could have counted. Its energy hasn't been tested against measurement."], "structure": {"cell": {"a": 4.383, "c": 10.218}, "sites": [["La", "2g", 0, 0.5, 0.2534], ["Pt", "1a", 0, 0, 0], ["Pt", "2g", 0, 0.5, 0.6202], ["Ga", "1b", 0.5, 0.5, 0], ["Ge", "1c", 0.5, 0.5, 0.5], ["Ge", "1d", 0, 0, 0.5], ["Ge", "2g", 0, 0.5, 0.8629]], "relaxed_in": "r²SCAN", "starting_structure": "a calculated one from the Alexandria database"}, "values": {"unscreened_plasma_energy_of_free_electrons_eV": 4.58, "least_unscreened_plasma_energy_over_polarisations_eV": 2.91, "polarisation_of_plasmon_and_onset": "across c", "lowest_plasmon_eV": 14.58, "interband_onset_eV": null, "reflectance_percent": {"450 nm": 48, "550 nm": 49, "633 nm": 51, "650 nm": 51}, "permittivity_at_633_nm": {"ε1": 1.3, "ε2": 18}, "interband_ε2": {"0.5 eV": 59, "0.75 eV": 30, "1 eV": 21, "1.25 eV": 21, "1.5 eV": 19, "2 eV": 18, "3 eV": 14, "5 eV": 8.2}, "colour_CIELAB": {"L*": 76, "a*": 2, "b*": 2, "C*": 3}, "sunlight_absorbed_by_an_opaque_piece_percent": 44, "daylight_through_a_10_nm_film_percent": 27, "width_of_hyperbolic_range_eV": 0.0, "absorption_of_a_small_sphere_in_water_um2_per_um3": {"400 to 700 nm": 16, "700 to 1350 nm": 6.7}, "mean_interband_ε2_from_800_to_2500_nm": 27}, "ground_state": {"method": "r²SCAN", "program": "dft", "energy_above_hull_meV_per_atom": 13, "magnetic_order": "none"}, "notes_on_the_results": {"notes": ["The free electrons' plasma energy is 4.58 eV (5.2 across c and 2.9 along c). The plasmon is given for light polarised across c, where the crystal conducts best. That polarisation's ε₁ first rises through zero at 2.28 eV, but with an ε₂ of 14 that is too damped to count as a plasmon. The lowest zero that is sharp, or has little loss, is the plasmon at 14.58 eV.", "For light polarised across c, the ε₂ of the transitions between bands is already over 1 at 0.3 eV, the lowest energy that is looked at, so no onset is given. A clear window, in which it stays under 1 just above the plasmon, is looked for only where the plasmon lies under 5 eV.", "At 633 nm, by axis, ε is −0.45 + 18i across c and 4.7 + 19i along c. Depending on the polarisation, it reflects 52% across c and 49% along c, a contrast of 3 points.", "The absorption of a small sphere of it in water has no strong, clear peak between 0.5 and 5 eV, but rises to 57 μm² per μm³ by 5 eV. The sphere's plasmon needs ε₁ near −3.5 and a small ε₂.", "From 1.16 eV to 2.27 eV, ε₁ is negative for one polarisation and positive for another, and that is the widest of several such stretches. But to count as hyperbolic it has to be larger in size than ε₂ in both, and no such range is 0.05 eV wide. Within that stretch it comes nearest at 1.56 eV, where ε is −4.8 + 19i across c and 5.8 + 19i along c."]}, "run_times": {"this_property": ["r²SCAN single point with independent-particle optics (10 atoms, 294 k-points, 147-point k-mesh for the optics, 170 bands, k·p interpolation between the k-points): 1.8 min on 4 vCPUs (AMD EPYC)."]}}